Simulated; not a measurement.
{"formula": "ReSe2Cl12", "space_group": "Fdd2", "property": "a calculation that gave no result", "of": {"calculation": "magnetocrystalline anisotropy", "settings": {"functional": "r2SCAN", "self-consistent": true}}, "method": {"name": "magnetocrystalline anisotropy, for the crystal as relaxed in r²SCAN+rVV10", "program": "dft"}, "notes": ["The remaining notes are on the crystal's structure and ground state.", "Without a U, the gap in r²SCAN+rVV10 of a compound with moments on an open d shell can be several times too narrow.", "With spin–orbit coupling a gap in r²SCAN+rVV10 is usually too narrow, so it needn't be nearer the real one than the gap without.", "The magnetic orders were compared without spin–orbit coupling, which is strong on Re, and can change which is lowest.", "r²SCAN+rVV10 can choose the wrong magnetic order, or give one to a crystal that really has none."], "caution": "The crystal's structure or ground state is in some doubt; see the notes after the results.", "structure": {"cell": {"a": 11.461, "b": 12.486, "c": 21.237}, "sites": [["Re", "8a", 0, 0, 0], ["Se", "16b", 0.0083, 0.2211, 0.5831], ["Cl", "16b", 0.1152, 0.1655, 0.5043], ["Cl", "16b", 0.1184, 0.1545, 0.9995], ["Cl", "16b", 0.1216, 0.1609, 0.6587], ["Cl", "16b", 0.1184, 0.4236, 0.5795], ["Cl", "16b", 0.1211, 0.4065, 0.0796], ["Cl", "16b", 0.1203, 0.4195, 0.4237]], "relaxed_in": "r²SCAN+rVV10", "starting_structure": "a measured one from the Crystallography Open Database"}, "ground_state": {"method": "r²SCAN+rVV10", "program": "dft", "energy_above_hull_meV_per_atom": 0, "magnetic_order": "antiferromagnetic"}, "notes_on_the_results": {"notes": ["The anisotropy is not settled, since in a self-consistent run the spins cant by 32°, so that the order is no longer collinear. The finest k-mesh has 16 points, with a smearing of 0.05 eV.", "The remaining notes are on the crystal's structure and ground state.", "The ground state's band edges weren't searched for again with spin–orbit coupling, so its gap with that may be too wide."]}, "run_times": {"this_calculation": ["r²SCAN single point with force-theorem magnetic anisotropy, stopped by an error (30 atoms, 16 k-points, spin-polarised): 7.0 min on 16 vCPUs (Intel Xeon).", "r²SCAN single point (30 atoms, 16 k-points, spin-polarised): 51 s on 16 vCPUs (Intel Xeon).", "pymatgen, Ewald sums of magnetic dipoles: 1 s on 4 vCPUs (Intel Xeon).", "r²SCAN+SOC single point, 5 runs (30 atoms, 16 k-points): 4.0 min to 2.0 h each on 16 vCPUs (Intel Xeon), summing to 3.8 h.", "Together these used 63 vCPU-hours."]}}